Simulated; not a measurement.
{"material": "amorphous Si₇₇N₁₈C₅ at 2.630 g/cm³", "nominal_atomic_percent": {"C": 5.0, "N": 18.0, "Si": 77.0}, "how_its_cells_were_made": "Learned potentials (NEPs) cooled 6 melts of about 100 atoms (starting temperature 2700 to 3300 K) at 6 to 7.3 K/ps, at the stated density. Of several coolings of each, the amorphous one of lowest energy was annealed by the learned potential PET-MAD. The amorphous ones were 6 from NEP89. VASP, in r²SCAN+rVV10 without spin, then relaxed each glass's atoms at 0 K. Springs hindered gas molecules from forming while it was hot. The density is an input. So fast a quench leaves far more dangling bonds than a real film has, and the composition may really crystallise or unmix.", "cell": "Number 1 of 6. One cell's values scatter about the glass's.", "atoms_in_the_cell": {"C": 5, "N": 18, "Si": 77}, "structure": {"method": "A learned potential's quench, last relaxed in r²SCAN+rVV10 by our DFT code.", "cubic_cell_side_angstrom": 11.604, "positions_angstrom": {"C": [[9.29, 9.83, 11.17], [0.65, 3.99, 5.12], [0.5, 5.32, 4.91], [10.61, 10.59, 2.24], [0.21, 6.25, 6.07]], "N": [[0.13, 7.9, 3.84], [0.18, 8.59, 1.08], [2.68, 2.25, 4.03], [3.41, 4.91, 3.38], [10.18, 5.76, 2.93], [1.13, 3.76, 2.29], [1.83, 9.89, 3.06], [2.06, 1.64, 10.63], [10.11, 3.46, 1.19], [5.34, 2.99, 3.78], [0.55, 10.9, 11.13], [11.51, 1.54, 3.77], [2.96, 8.48, 0.83], [2.98, 11.44, 1.01], [1.38, 6.32, 1.91], [1.56, 6.88, 10.66], [0.5, 1.41, 1.21], [9.29, 6.39, 7.73]], "Si": [[10.09, 11.02, 6.14], [5.99, 11.16, 11.13], [6.71, 5.99, 5.17], [7.72, 5.64, 7.37], [0.2, 3.11, 0.97], [2.42, 2.01, 7.18], [0.24, 9.22, 2.72], [5.99, 0.95, 7.44], [0.72, 10.99, 9.38], [0.92, 7.86, 5.41], [7.52, 11.3, 6.22], [9.16, 8.84, 5.93], [7.29, 8.74, 2.26], [10.6, 1.54, 5.27], [3.08, 9.89, 1.83], [5.66, 1.34, 3.3], [7.06, 3.25, 0.43], [8.11, 3.36, 7.11], [0.65, 9.94, 6.3], [3.88, 3.8, 6.74], [5.35, 10.07, 2.52], [4.87, 2.63, 11.57], [5.91, 8.09, 8.65], [3.29, 4.4, 11.4], [2.23, 10.42, 4.69], [3.19, 5.84, 7.7], [0.87, 5.69, 7.72], [10.95, 0.8, 2.3], [6.27, 2.06, 9.72], [7.53, 8.12, 4.47], [8.72, 2.99, 4.9], [3.81, 3.53, 4.33], [4.43, 6.26, 3.91], [2.38, 4.91, 1.97], [8.7, 10.73, 2.47], [9.17, 6.37, 11.18], [0.62, 7.35, 9.25], [8.34, 11.46, 0.03], [9.27, 3.45, 9.15], [10.21, 11.48, 8.43], [10.01, 6.68, 6.15], [4.02, 9.42, 5.83], [6.15, 8.86, 10.82], [5.11, 0.46, 5.37], [9.51, 5.09, 1.49], [5.9, 3.35, 7.82], [1.39, 3.27, 10.58], [9.05, 2.03, 1.45], [0.21, 6.26, 3.23], [0.36, 2.88, 6.64], [9.12, 5.41, 4.32], [2.54, 0.84, 9.16], [4.6, 0.57, 1.15], [9.26, 9.53, 9.28], [3.24, 6.35, 10.14], [11.56, 3.8, 8.74], [5.65, 6.83, 1.95], [4.38, 7.7, 0.14], [6.0, 9.9, 4.78], [1.57, 0.52, 0.24], [7.71, 4.78, 10.34], [7.98, 1.2, 3.42], [8.69, 1.28, 9.7], [6.04, 5.72, 8.95], [1.48, 7.55, 0.67], [7.19, 5.0, 1.96], [7.58, 9.37, 7.64], [4.01, 9.4, 8.15], [3.25, 7.26, 5.71], [1.64, 9.2, 8.31], [9.9, 7.27, 9.15], [8.22, 8.38, 0.2], [1.07, 2.84, 3.73], [10.96, 9.98, 0.42], [2.87, 0.94, 5.17], [4.68, 11.47, 9.08], [6.76, 3.97, 3.98]]}}, "density": {"method": "It's an input.", "g_per_cm3": 2.63}, "pressure": {"method": "The static pressure at that density, in r²SCAN+rVV10 by our DFT code.", "known_error": "It was within 1.5 GPa of VASP's in 19 films. It depends on the quench, and isn't a prediction of a deposited film's stress.", "gpa": 1.9}, "thermal_conductivity": {"method": "Calculated by the harmonic theory of Allen and Feldman, in r²SCAN+rVV10 without spin, by our plane-wave PAW DFT code. That relaxed the cell's atoms again at its volume, to 0.003 eV/Å, and found its force constants by perturbation theory, at 500 eV and the k-point (¼, ¼, ¼). They were interpolated to 4×4×4 wavevectors. The long-ranged forces of the Born charges are left out in this cell, where the filled and empty levels at that k-point, which may be a defect's, lie within 0.5 eV, and the levels there are smeared by 0.05 eV. A mode's diffusivity sums its couplings to the others by the heat flux, and we gave that sum's delta function a Gaussian's standard deviation of 1.3 meV, which is four spacings of the lower half of the modes. The modes have Bose–Einstein statistics, and the structure is frozen at every temperature. Anharmonicity, the long free paths of sound waves, any electrons' heat and a film's interfaces are left out.", "known_error": "It failed its check, and can read far too low. For 17 films of silicon nitride, silicon and carbon at room temperature, it gave a median 0.7 of the measured value, and 0.4 to 1.0 for eight in ten. It told them apart no better than one constant does. Hydrogenated silicon came out at a third of the measured value, and a bulk diamond-like carbon at under a tenth. Three carbon films read 0.8 to 1.5 at room temperature, and 0.4 to 0.9 at 100 K.", "at_300_k_w_per_m_k": 0.82, "along_x_y_and_z_at_300_k_w_per_m_k": [0.82, 0.847, 0.792], "by_temperature_w_per_m_k": {"100 K": 0.44, "150 K": 0.611, "200 K": 0.714, "250 K": 0.778, "300 K": 0.82, "400 K": 0.867, "500 K": 0.891, "600 K": 0.906}}, "run_times": ["r²SCAN+rVV10 relaxation, perturbation theory and Allen–Feldman sums in our DFT code (100 atoms): 517 s on 16 vCPUs (AMD EPYC)."]}